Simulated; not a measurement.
{"formula": "Lu2WO6", "space_group": "P2_12_12_1", "property": "point defect", "of": {"defect": "interstitial H"}, "method": {"name": "HSE06 supercell at one k-point, with the atoms held where r²SCAN left them after a search in PBEsol, and corrected for its size", "program": "VASP 6.6.1, with our DFT code for the band gap and the permittivities, and pydefect 0.10.1 for the correction"}, "notes": ["Charges from +1 to −1 were calculated, in a supercell of 72 atoms whose images lie 10.3 Å apart. There, at one mean-value k-point, away from Γ, VASP relaxed eleven defect structures with PBEsol, and then, with r²SCAN, the best at each charge that the defect held. A relaxation stops, often at its first step in the second functional, once it is predicted to gain under 4 meV more in the first or 8 meV in the second, and that gain is counted. One that runs out of steps may have up to 50 meV left. The size correction (after Kumagai and Oba) uses a static permittivity of 17.1 to 19.3 by axis.", "Only its likeliest places were calculated, so a lower one may have been missed. Only the nearest neighbours are listed, so longer bonds may be left out.", "The remaining notes are on the crystal's structure and ground state.", "In a wide-gap oxide of Ti, V, Nb, Ta, Mo or W, the gap in r²SCAN is typically 0 to 15% below the measured edge of absorption, by our tests.", "With spin–orbit coupling a gap in r²SCAN is usually too narrow, so it needn't be nearer the real one than the gap without."], "caution": "Some of these results are doubtful; see the notes after them.", "values": {"host_band_gap_eV": 4.97, "stable_charges": [1, 0, -1], "transition_levels": [{"charges": "+1/0", "above_valence_band_eV": 3.89, "below_conduction_band_eV": 1.08}, {"charges": "0/-1", "above_valence_band_eV": 4.76, "below_conduction_band_eV": 0.2}]}, "structure": {"cell": {"a": 5.135, "b": 8.94, "c": 9.753}, "sites": [["Lu", "4a", 0.0147, 0.1038, 0.4674], ["Lu", "4a", 0.04, 0.2194, 0.8736], ["W", "4a", 0.0376, 0.4948, 0.3448], ["O", "4a", 0.09, 0.8421, 0.032], ["O", "4a", 0.1778, 0.6381, 0.8182], ["O", "4a", 0.1776, 0.9543, 0.302], ["O", "4a", 0.1975, 0.6412, 0.2345], ["O", "4a", 0.2345, 0.1155, 0.0699], ["O", "4a", 0.2468, 0.5896, 0.4955]], "relaxed_in": "r²SCAN", "starting_structure": "a calculated one from the Alexandria database"}, "ground_state": {"method": "r²SCAN", "program": "our DFT code", "energy_above_hull_meV_per_atom": 25, "magnetic_order": "none"}, "notes_on_the_results": {"notes": ["VASP then ran HSE06 on three of the defect's structures and on the perfect cell, with the atoms held. Those are the states that were stable in r²SCAN or might become so, and the hybrid hasn't tested any other charge. The valence-band top is the perfect cell's highest level, moved by r²SCAN's step from its k-point to the true top, and the gap of 5.0 eV is HSE06's by our DFT code. These values leave out spin–orbit coupling, which narrows the ground state's gap by 0.15 eV.", "As the Fermi level rises through the gap, the defect's charge goes from +1 to 0, then −1. (+1/0) lies 3.89 eV above the valence-band top and 1.08 eV below the conduction-band bottom. (0/−1) lies 4.76 eV above the valence-band top and 0.20 eV below the conduction-band bottom.", "Counting from the valence-band top, the study from r²SCAN's energies, in the same gap, has (+1/0) at 4.02 eV; (0/−1) at 4.42 eV.", "At a charge of +1, it has 1 O at 0.99 Å. At a charge of 0, with one unpaired electron and 82% of the atoms' spin on one W, it has 1 O at 0.99 Å. At a charge of −1, it has 1 W at 1.70 Å and 1 O at 2.07 Å.", "In the study in r²SCAN, the last electron at a charge of −1 is bound hardly more deeply, if at all, than one that traps itself in the perfect crystal, which gains 0.68 eV with its self-interaction avoided. So it may belong or pass to the host, and that charge may not be stable. In such a compound of W, HSE06's gap may be too wide as well as too narrow, and the levels' depths err with it.", "The remaining notes are on the crystal's structure and ground state.", "The crystal lies 25 meV per atom above another structure of this formula, a measured one (COD 7712111) in space group P2/c.", "The ground state's band edges weren't searched for again with spin–orbit coupling, so its gap with that may be too wide."], "on_the_method": {"known_error": "This sort of defect wasn't checked systematically, but donors' levels deeper than 0.1 eV were 0.3 eV from measured ones on average, and anion vacancies' 0.5 eV."}}, "run_times": {"this_property": ["Our DFT code, r²SCAN single point (36 atoms, 24 k-points): 34 s on 4 vCPUs (AMD EPYC).", "Our DFT code, HSE06 single point with band energies (36 atoms, 18 k-points, bands at 3 k-points): 5.7 min on 16 vCPUs (AMD EPYC).", "Our DFT code, r²SCAN single point with band energies (36 atoms, 54 k-points, bands at 4 k-points): 16 s on 16 vCPUs (AMD EPYC).", "Our DFT code, r²SCAN DFPT Γ-point phonons, permittivity and Born charges with their ground state (36 atoms, 24 k-points, further k-points of its own for the field's response): 3.0 min on 16 vCPUs (AMD EPYC).", "pydefect, finite-size charge corrections, 13 runs: 2 to 3 s each on 4 vCPUs (AMD EPYC), summing to 27 s.", "Its runs, timed or not, include those on the perfect crystal, and the semilocal search for the defect's structures."]}}